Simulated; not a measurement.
{"formula": "(H3O)SbBr6·2H2O", "space_group": "P2_1/c", "property": "Bader charges", "method": {"name": "r²SCAN+rVV10, with Bader's analysis of the density", "program": "our DFT code", "known_error": "In our tests on over 100 crystals, our DFT code's and VASP's mean charges of an element differed by 0.01 e in the median, and by about 0.3 e at most, in perchlorates, where our DFT code's match a calculation with all the electrons."}, "notes": ["Sites are numbered by element in the order of the structure's list, and are given only where an element's atoms differ by 0.05 e or more.", "A Bader charge is not an oxidation state: in a salt it's usually smaller, and in an alloy it also counts how the atoms share the space.", "Our own script averages the atoms' charges, and gives any maximum of the density on a bond between two like atoms of a non-metal or metalloid to those atoms.", "The values leave out spin–orbit coupling."], "caution": "The crystal's structure or ground state is in some doubt; see the notes after the results.", "values": {"mean_charges_e": {"Sb": 1.83, "O": -1.24, "H": 0.64, "Br": -0.44}, "charges_of_unlike_sites_e": {"O1": -1.21, "O2": -1.28, "O3": -1.22, "H1": 0.62, "H2": 0.62, "H3": 0.62, "H4": 0.69, "H5": 0.67, "H6": 0.61, "H7": 0.67}, "mean_basin_volumes_Å3": {"Sb": 15.1, "O": 18.0, "H": 2.0, "Br": 35.9}}, "structure": {"cell": {"a": 6.971, "b": 13.565, "c": 12.636, "beta": 92.81}, "sites": [["Sb", "4e", 0.1905, 0.1361, 0.3099], ["O", "4e", 0.2203, 0.7297, 0.9657], ["O", "4e", 0.3415, 0.6067, 0.5103], ["O", "4e", 0.3629, 0.0419, 0.8742], ["H", "4e", 0.086, 0.7335, 0.942], ["H", "4e", 0.2266, 0.6802, 0.0217], ["H", "4e", 0.2461, 0.0797, 0.8582], ["H", "4e", 0.2935, 0.6811, 0.4916], ["H", "4e", 0.3385, 0.5596, 0.4501], ["H", "4e", 0.4159, 0.0283, 0.8055], ["H", "4e", 0.4629, 0.5981, 0.5542], ["Br", "4e", 0.0017, 0.1998, 0.7833], ["Br", "4e", 0.1154, 0.5489, 0.1312], ["Br", "4e", 0.0964, 0.0815, 0.1178], ["Br", "4e", 0.2838, 0.1883, 0.5008], ["Br", "4e", 0.3785, 0.5262, 0.8404], ["Br", "4e", 0.493, 0.2209, 0.2453]], "relaxed_in": "r²SCAN+rVV10", "starting_structure": "a calculated one from the Materials Project"}, "ground_state": {"method": "r²SCAN+rVV10", "program": "our DFT code", "energy_above_hull_meV_per_atom": 0, "magnetic_order": "none"}, "notes_on_the_results": {"notes": ["The remaining notes are on the crystal's structure and ground state.", "In our tests on crystals of molecules, so narrow a gap in r²SCAN+rVV10 was typically 25 to 40% narrower than HSE06's, which may itself be too narrow."]}, "run_times": {"this_property": ["Our DFT code, r²SCAN+rVV10 single point with Bader charges (68 atoms, 45 k-points): 82 s on 16 vCPUs (Intel Xeon)."]}}